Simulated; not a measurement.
{"material": "amorphous SiO₂/largely crystalline HfO₂ with an oxide layer of Li, at 3.6×10¹⁴ cations/cm²", "family": "thinner and thicker dipole layers between amorphous silica and largely crystalline hafnia", "design": {"dopant": "Li", "codopant": null, "share": 50, "cations": 4}, "added_cations_1e14_per_cm2": {"Li": 3.63}, "method": "Learned potentials made this structure. NEP89 quenched the two films, and PET-MAD relaxed them, and then, with every mass set to 25 u, melted the middle of the stack at 5000 K, held it at 3200 K for 4.5 ps, cooled it to 1400 K in 9 ps and then to 100 K, and relaxed it. r²SCAN at 500 eV (PAW, Γ point, dipole correction) then relaxed it for up to 12 steps, towards 0.12 eV/Å. Atoms tagged 0 stayed where the potentials put them, and those tagged 2 moved as one body. The undoped stacks' and crystalline oxides' values were calculated beforehand in the DFT code, with the same PAW files. A threshold shift is the vacuum step of a blank, which is the same stack with a layer of HfO₂, less this stack's. The blank's layer has as many cations as this one. What HSE06 adds to the blank is taken from a blank with eight. No cell was tested for whether bonds still join the silica to the hafnia.", "check_against_measurements": "At this dose the method failed its check. With La, Al and Y, mean shifts from the blank were 0.165 V off, where predicting no shift gives 0.166, though the three came out in the measured order. From the stack with no layer, which wasn't the check's zero, they were 0.05 V off. The measured values were interpolated or scaled from other doses, and the other elements and quantities are unchecked at this one. No measured shift was compared for Li.", "limits": "There is no silicon channel, gate metal or fixed charge, and the layer was put at the interface by hand. The potentials have no explicit long-range electrostatics. PET-MAD's energies favour large dipoles more than r²SCAN's do, so it probably exaggerates differences between layers. The slab's free faces can set its gap. The melt's height is fixed by an assumed volume for each oxide, which the added thickness mostly repeats.", "note": "This is one small glass. Its step scatters from glass to glass by 0.6 to 1.2 V, depending on the layer, so only the mean of many is a prediction. A state's shares are as the DFT code divides it among the atoms, and another division would give other shares.", "zero_of_the_shifts": "The blank only adds HfO₂ to HfO₂, which should shift nothing, yet its vacuum step lies 0.21 ± 0.05 V from that of the stack with no layer, for an unknown cause. So the zero of these shifts is unsure by about that much, and those from the blank were mostly more negative than the measured ones.", "threshold_shift_of_all_cells_V": {"mean": -0.721, "standard_error": 0.085, "cells": 127, "mean_from_the_stack_with_no_layer": -0.509}, "r2SCAN": {"vacuum_step_hafnia_less_silica_eV": -2.232, "slab_gap_eV": 2.845, "highest_filled_state_shares": {"Si": 0.05, "O": 0.93, "Hf": 0.0, "Li": 0.02}, "lowest_empty_state_shares": {"Si": 0.0, "O": 0.4, "Hf": 0.6, "Li": 0.0}, "threshold_shift_V": 0.885, "largest_force_left_eV_per_angstrom": 0.043, "dopants": {"Li": {"effective_coordination_number": 3.2, "oxygen_bond_angstrom": 1.972, "share_of_its_oxygens_on_Si": 0.92, "share_of_its_oxygens_on_Hf": 0.33}}, "Si_O_Si_bridges": 44, "oxygens_on_one_Si": 8, "O_O_bonds": 0}, "structure_from_the_learned_potentials": {"cell_angstrom": [10.5, 10.5, 27.0], "elements": "Si O Si O O Si Si O Si O O O O Si O Si O O O O Si O Si O O Si Si Si O O O O Si O O Si O O O Si O O O Si O Si O O O O O O O Si Si O O O O O O O Si Si Si O Si O O Si O O Hf Hf Hf Hf Hf O O O Hf Hf O Hf Hf O O O O O O Hf O O O O O O Hf Hf O Hf O O O O O O Hf O O O Hf O Hf O Hf Hf O O O O O Hf O Hf O O O O O Hf Hf O Hf Hf O O O O O O O O Li O Li Li O Li", "tags": "111100101001000000000101111000010101001010100010101100110001111111110011222122222111221121121212111112121112121222121121221212121221122121112122111111", "positions_angstrom": [[6.868, 4.759, 9.172], [8.44, 6.048, 12.377], [9.111, 10.08, 11.258], [4.204, 5.594, 12.092], [0.617, 8.298, 5.793], [5.634, 7.336, 8.474], [3.211, 5.837, 13.42], [6.863, 6.361, 8.924], [8.248, 7.572, 13.005], [8.092, 10.269, 7.87], [0.619, 5.64, 5.929], [4.874, 7.933, 9.755], [3.835, 1.949, 5.303], [0.667, 4.243, 6.759], [4.625, 6.351, 7.648], [8.202, 0.136, 6.275], [4.425, 3.103, 7.544], [7.179, 9.641, 5.463], [0.771, 4.534, 8.358], [8.822, 2.155, 8.504], [4.677, 1.736, 8.383], [5.353, 4.495, 9.936], [8.435, 2.931, 7.137], [2.478, 9.239, 9.805], [1.651, 5.885, 12.891], [3.891, 4.909, 10.622], [4.832, 1.264, 11.36], [1.352, 7.004, 6.389], [7.817, 1.752, 6.152], [5.42, 7.312, 5.302], [9.778, 3.491, 6.437], [0.044, 9.694, 10.566], [3.579, 0.453, 5.946], [8.058, 3.349, 12.753], [2.006, 3.444, 6.326], [3.878, 8.905, 10.633], [9.753, 10.49, 5.795], [1.272, 7.04, 8.023], [3.387, 8.204, 11.968], [5.799, 8.831, 5.868], [4.821, 10.186, 10.968], [2.869, 7.014, 5.841], [3.81, 1.755, 12.462], [7.788, 0.97, 8.918], [6.238, 1.427, 8.707], [0.658, 9.84, 6.291], [7.981, 4.41, 10.312], [2.009, 0.063, 5.736], [0.825, 6.165, 10.479], [0.725, 9.852, 7.9], [7.999, 0.144, 10.246], [8.545, 8.681, 11.86], [3.978, 0.544, 7.524], [3.627, 3.347, 6.149], [1.142, 5.016, 11.622], [1.459, 1.266, 9.678], [5.976, 8.555, 7.461], [4.214, 4.76, 5.55], [7.401, 4.099, 7.66], [10.268, 4.216, 11.804], [9.224, 7.884, 14.277], [4.207, 1.953, 9.942], [8.65, 4.539, 11.807], [1.511, 5.829, 9.04], [7.711, 1.73, 12.713], [1.61, 6.046, 16.102], [1.201, 10.258, 9.431], [6.826, 7.67, 13.794], [4.566, 9.791, 5.385], [4.319, 6.324, 6.045], [7.382, 1.126, 14.162], [3.082, 5.677, 9.433], [6.866, 4.326, 20.167], [9.453, 2.573, 21.265], [4.203, 9.576, 21.258], [7.932, 4.323, 16.512], [9.455, 9.573, 21.263], [8.306, 0.827, 21.691], [5.457, 6.074, 19.682], [2.735, 6.075, 19.878], [1.619, 4.326, 20.169], [5.395, 6.099, 17.624], [3.517, 7.101, 14.411], [10.442, 2.53, 17.525], [9.452, 6.072, 21.264], [5.497, 4.329, 21.642], [6.578, 0.872, 17.92], [9.35, 4.306, 17.95], [0.247, 7.828, 21.631], [1.38, 9.585, 16.016], [9.043, 2.694, 16.008], [1.62, 7.826, 20.161], [1.369, 7.81, 17.989], [8.305, 4.326, 21.693], [9.378, 0.604, 17.288], [0.246, 4.322, 21.639], [9.37, 7.98, 17.233], [9.143, 5.843, 15.98], [2.534, 4.125, 16.193], [7.711, 1.053, 16.091], [1.355, 0.821, 18.05], [6.868, 7.821, 20.163], [2.437, 4.072, 11.138], [2.732, 2.578, 19.881], [3.312, 4.502, 14.35], [4.094, 0.791, 17.907], [3.936, 9.661, 15.969], [0.208, 2.568, 19.683], [5.165, 2.581, 17.559], [7.987, 6.072, 19.871], [4.095, 7.618, 17.394], [5.454, 2.584, 19.682], [6.87, 0.826, 20.163], [2.732, 9.577, 19.87], [0.077, 9.508, 17.591], [5.496, 0.828, 21.63], [2.699, 0.757, 16.476], [2.634, 7.912, 16.084], [8.306, 7.819, 21.691], [1.335, 4.262, 17.956], [7.982, 2.578, 19.876], [3.056, 7.83, 21.688], [6.519, 2.746, 16.115], [4.203, 2.578, 21.268], [4.103, 4.47, 17.417], [1.617, 0.826, 20.164], [1.336, 2.456, 16.049], [3.056, 0.824, 21.689], [6.6, 5.975, 16.037], [0.205, 9.577, 19.678], [5.497, 7.826, 21.634], [5.404, 9.544, 17.481], [7.873, 7.633, 15.73], [3.056, 4.329, 21.698], [4.204, 6.076, 21.267], [0.039, 6.065, 17.473], [5.455, 9.572, 19.675], [3.825, 2.381, 15.937], [6.967, 9.533, 16.12], [6.592, 4.332, 18.097], [0.212, 6.071, 19.684], [9.061, 0.855, 12.29], [0.246, 0.821, 21.637], [7.979, 9.573, 19.881], [4.895, 8.05, 13.259], [6.562, 7.812, 18.041], [1.534, 8.127, 11.355], [4.098, 2.77, 13.92], [6.388, 1.654, 11.747], [2.41, 2.126, 10.932]]}, "structure_after_r2SCAN": {"cell_angstrom": [10.5, 10.5, 27.0], "elements": "Si O Si O O Si Si O Si O O O O Si O Si O O O O Si O Si O O Si Si Si O O O O Si O O Si O O O Si O O O Si O Si O O O O O O O Si Si O O O O O O O Si Si Si O Si O O Si O O Hf Hf Hf Hf Hf O O O Hf Hf O Hf Hf O O O O O O Hf O O O O O O Hf Hf O Hf O O O O O O Hf O O O Hf O Hf O Hf Hf O O O O O Hf O Hf O O O O O Hf Hf O Hf Hf O O O O O O O O Li O Li Li O Li", "tags": "111100101001000000000101111000010101001010100010101100110001111111110011222122222111221121121212111112121112121222121121221212121221122121112122111111", "positions_angstrom": [[6.85, 4.747, 9.138], [8.534, 5.929, 12.296], [9.119, 9.991, 11.21], [4.194, 5.431, 12.016], [0.617, 8.298, 5.793], [5.634, 7.336, 8.474], [3.202, 5.525, 13.337], [6.863, 6.361, 8.924], [8.236, 7.433, 12.912], [8.092, 10.269, 7.87], [0.619, 5.64, 5.929], [4.868, 7.889, 9.762], [3.835, 1.949, 5.303], [0.667, 4.243, 6.759], [4.625, 6.351, 7.648], [8.202, 0.136, 6.275], [4.425, 3.103, 7.544], [7.179, 9.641, 5.463], [0.771, 4.534, 8.358], [8.822, 2.155, 8.504], [4.677, 1.736, 8.383], [5.335, 4.437, 9.842], [8.435, 2.931, 7.137], [2.489, 9.226, 9.765], [1.63, 5.587, 12.87], [3.876, 4.814, 10.519], [4.84, 1.198, 11.31], [1.352, 7.004, 6.389], [7.817, 1.752, 6.152], [5.42, 7.312, 5.302], [9.778, 3.491, 6.437], [0.048, 9.58, 10.536], [3.579, 0.453, 5.946], [8.068, 3.231, 12.732], [2.006, 3.444, 6.326], [3.859, 8.862, 10.612], [9.753, 10.49, 5.795], [1.272, 7.04, 8.023], [3.331, 8.138, 11.922], [5.799, 8.831, 5.868], [4.83, 10.122, 10.946], [2.869, 7.014, 5.841], [3.832, 1.65, 12.435], [7.788, 0.97, 8.918], [6.238, 1.427, 8.707], [0.658, 9.84, 6.291], [7.926, 4.328, 10.288], [2.009, 0.063, 5.736], [0.83, 6.106, 10.484], [0.725, 9.852, 7.9], [8.004, 0.092, 10.221], [8.531, 8.601, 11.828], [3.978, 0.544, 7.524], [3.627, 3.347, 6.149], [1.123, 4.854, 11.522], [1.395, 1.229, 9.731], [5.976, 8.555, 7.461], [4.214, 4.76, 5.55], [7.401, 4.099, 7.66], [10.254, 4.039, 11.658], [9.12, 7.738, 14.253], [4.182, 1.911, 9.93], [8.653, 4.409, 11.742], [1.506, 5.825, 9.026], [7.706, 1.612, 12.595], [1.468, 5.65, 15.879], [1.193, 10.225, 9.428], [6.77, 7.387, 13.63], [4.566, 9.791, 5.385], [4.319, 6.324, 6.045], [7.262, 0.843, 13.937], [3.077, 5.666, 9.394], [6.706, 3.914, 19.91], [9.294, 2.161, 21.009], [4.044, 9.163, 21.002], [7.781, 3.936, 16.243], [9.296, 9.16, 21.006], [8.147, 0.414, 21.434], [5.297, 5.662, 19.426], [2.576, 5.663, 19.621], [1.46, 3.914, 19.913], [5.226, 5.69, 17.37], [3.508, 6.787, 14.309], [10.29, 2.131, 17.264], [9.293, 5.659, 21.008], [5.338, 3.916, 21.385], [6.421, 0.494, 17.689], [9.2, 3.92, 17.678], [0.087, 7.416, 21.375], [1.229, 9.187, 15.78], [8.882, 2.295, 15.778], [1.46, 7.414, 19.905], [1.225, 7.417, 17.748], [8.146, 3.914, 21.437], [9.224, 0.196, 17.03], [0.087, 3.909, 21.383], [9.212, 7.554, 17.09], [8.98, 5.475, 15.728], [2.386, 3.731, 15.973], [7.553, 0.661, 15.86], [1.197, 0.416, 17.799], [6.709, 7.409, 19.907], [2.428, 3.96, 10.994], [2.573, 2.166, 19.625], [3.343, 4.188, 14.241], [3.93, 0.389, 17.673], [3.788, 9.273, 15.749], [0.049, 2.156, 19.427], [5.012, 2.186, 17.325], [7.828, 5.66, 19.615], [3.951, 7.249, 17.218], [5.294, 2.172, 19.426], [6.71, 0.414, 19.907], [2.573, 9.164, 19.614], [-0.085, 9.105, 17.335], [5.336, 0.415, 21.374], [2.542, 0.363, 16.231], [2.49, 7.538, 15.902], [8.147, 7.406, 21.434], [1.183, 3.85, 17.718], [7.822, 2.165, 19.62], [2.897, 7.417, 21.432], [6.342, 2.357, 15.863], [4.044, 2.165, 21.011], [3.939, 4.072, 17.219], [1.458, 0.413, 19.907], [1.174, 2.071, 15.796], [2.896, 0.412, 21.433], [6.418, 5.567, 15.78], [0.046, 9.165, 19.421], [5.337, 7.414, 21.378], [5.23, 9.15, 17.243], [7.686, 7.259, 15.587], [2.896, 3.917, 21.442], [4.045, 5.664, 21.011], [-0.121, 5.674, 17.219], [5.296, 9.159, 19.418], [3.667, 1.997, 15.74], [6.786, 9.175, 15.904], [6.448, 3.936, 17.84], [0.052, 5.659, 19.428], [9.1, 0.783, 12.229], [0.087, 0.409, 21.381], [7.82, 9.161, 19.625], [4.837, 7.782, 13.124], [6.439, 7.392, 17.76], [1.498, 8.071, 11.279], [4.274, 2.517, 13.928], [6.399, 1.642, 11.611], [2.415, 2.028, 10.947]]}, "run_times": ["melt and quench of 2 cells with the learned potential PET-MAD, 64 runs (150 atoms): 2,123 to 4,184 s each on 4 vCPUs (AMD EPYC, Intel Xeon).", "r²SCAN relaxation, 127 runs (150 atoms): 63 to 584 s each on 16 vCPUs (AMD EPYC, Intel Xeon).", "HSE06 single point, 4 runs (150 atoms): 293 to 664 s each on 16 vCPUs (AMD EPYC)."]}